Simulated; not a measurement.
{"formula": "NiIr", "space_group": "I4_1/amd", "property": "electron–phonon coupling and superconductivity", "method": {"name": "An attempt at harmonic phonons and their coupling to the electrons by linear response in r²SCAN, without spin–orbit coupling, and then at the isotropic Eliashberg equations, with an assumed μ* of 0.13, the conventional value (arXiv:cond-mat/9604124), which we take at the phonons' root mean square energy", "program": "dft", "known_error": "In our tests on 39 superconductors it gave 0.3 to 5.5 times the measured transition temperature, and typically 1.3 times, on 20 its λ was typically 1.5 times the value inferred from experiment, and a few metals that hardly superconduct, or don't, got transitions of up to 12 K."}, "notes": ["The DFT code relaxed the crystal again in r²SCAN, where its volume is the same. Linear response gave its harmonic phonons and their coupling to the electrons, on a mesh that stands for a supercell 13 Å wide. The electrons' smearing of 0.4 eV, with which the phonons were calculated, can hide a weak charge-density wave. For the sums over the Fermi surface, the phonons and their coupling were interpolated onto a much denser mesh.", "Spin–orbit coupling is left out, which may matter with Ir."], "caution": "Some of these results are doubtful; see the notes after them.", "structure": {"origin_choice": 2, "cell": {"a": 3.636, "c": 7.491}, "sites": [["Ni", "4a", 0, 0.75, 0.125], ["Ir", "4b", 0, 0.25, 0.375]], "relaxed_in": "r²SCAN", "starting_structure": "a calculated one from the Alexandria database"}, "values": {"electron_phonon_coupling_lambda": null, "superconducting_temperature_K": null}, "ground_state": {"method": "r²SCAN", "program": "dft", "energy_above_hull_meV_per_atom": 0, "magnetic_order": "antiferromagnetic", "kind_of_order_is_decided_in_this_method": false}, "notes_on_the_results": {"notes": ["No value is given. The ground state has moments, which a run in PBEsol didn't keep, and this calculation is of the crystal without them.", "The run's numbers follow all the same. They may be far off.", "Coupling: λ = 0.25, with 1.03 states per eV per atom at r²SCAN's Fermi level. The phonons that couple have a logarithmic mean of 19.2 meV and a root mean square of 21.4 meV, so λ⟨ω²⟩ = 115 meV². That product goes inversely as the mass of the atoms that move, so it weighs light atoms most, and compares the strength of scattering only between crystals of like masses. The highest phonon is 33.1 meV.", "Phonons under 19.0 meV give half of λ. By wavevector, the 46% of the zone that couples most strongly gives half. The three lowest of the 12 branches give 33%. By the atoms that move, Ni gives 0.10 and Ir gives 0.15.", "Transition: the isotropic Eliashberg equations give none down to 0.1 K with an assumed repulsion of μ* = 0.13, or even 0.10.", "The coupling makes the electrons 1 + λ = 1.25 times as heavy, and with that their heat capacity over the temperature is γ = 6.08 mJ/(mol K²) per formula unit. The bands alone give a plasma energy of E = 6.0 eV and a Fermi speed of v = 0.41 × 10⁶ m/s, in the mean over directions. With no isotropic transition, no gap, penetration depth or coherence length is given.", "With an eighth of the points on the mesh for the Fermi surface, λ comes out within 1%. The full mesh's density of states is within 3% of the converged one. The phonons' own mesh wasn't refined. At q = (0.5, 0, 0.5) in the reciprocal axes of the cell that is given, where a distortion would double the primitive cell, the phonons are merely interpolated, so an instability there could be missed.", "The remaining notes are on the crystal's structure and ground state.", "The magnetic order is undecided, since the lowest states are too close to rank with confidence. Only some starts reach its moments, and DFT often gives such a metal moments that the real one lacks, so this one's may not be real.", "The moments vanish in a run with spin–orbit coupling, so the magnetic order that is given may exist only without it."]}, "run_times": {"this_property": ["r²SCAN single point (4 atoms, 200 k-points): 4 s on 4 vCPUs (Intel Xeon).", "r²SCAN relaxation (4 atoms, 800 k-points, 6 steps): 12 s on 4 vCPUs (Intel Xeon).", "r²SCAN relaxation (4 atoms, 4,500 k-points, 4 steps): 9 s on 16 vCPUs (Intel Xeon).", "r²SCAN DFPT electron–phonon coupling with its ground state, Boltzmann resistivity and Eliashberg equations (4 atoms, 864 k-points, 32-point q-mesh, 16,384-point fine k- and q-mesh): 31 min on 60 vCPUs (Intel Xeon).", "Together these used 31 vCPU-hours."]}}